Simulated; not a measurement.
{"subject": "Segregation of C as an interstitial to the coincidence interface of Al3Sc(111) with Ti-terminated TiN(111)", "series": ["Guests as interstitials at the coincidence interface of Al3Sc(111) with Ti-terminated TiN(111), in which the guest changes", "C as an interstitial at the interfaces of Al3Sc (L12), in which the other material or the faces that meet changes"], "method": "Plane-wave PAW r²SCAN, at a cutoff of 510 eV, with no spin–orbit coupling, zero-point energy or entropy. The periodic cell has 156 sites and one guest for every 0.87 nm² of the interface, 10.0 Å from its images. Its size is fixed, and its second interface, whose atoms are held, is 14.3 Å away across the Al3Sc. The learned potential PET-MAD proposed forms at the interface from 58 starts. r²SCAN relaxed 5 of those forms, mostly the likeliest to be lowest. The perfect crystal, in a cell of 108 sites, was searched likewise. Throughout, the perfect crystal included, the guest is an added atom. It may prefer another sort of site, which isn't compared here. A guest beside a vacancy wasn't tried, and a large one may lie lower there. Nor was it tried on the sites of the TiN or inside that, where it may lie lower. Relaxations ran to 0.015 eV/Å, looser than the program's default, on 4 k-points with a Gaussian smearing of 0.25 eV. Each energy is a single point on 28 k-points, at a smearing of 0.15 eV, with a search for lower electronic states, extrapolated to no smearing. In those the program solves a few k-points and interpolates to the rest, which isn't its default, and the search's trials take a coarser mesh. The other cells' meshes are about as dense. The other methods are such single points on r²SCAN's lowest structures, scaled to their own volume of Al3Sc: PBEsol (480 eV, lengths × 0.9961) and RPBE (480 eV, lengths × 1.0128). Neighbours are an element's atoms up to 1.25 times as far as its nearest. A Bader charge is left out where the program warned that the basins are ill-defined. A segregation energy is a form's energy less that of the guest's lowest form in the perfect crystal, so a negative one means that the interface binds it. Whether the guest would dissolve or precipitate isn't tested.", "known_errors": "In our tests on 6 cases at interfaces, twice the area moved the lowest segregation energy by 0.04 eV on average (8% of the mean size, and at most 0.11 eV), and the change in the work of separation by 0.07 eV on average (8% of the mean size, and at most 0.18 eV). Harder searches on other potentials found a form over 0.05 eV lower, in the bulk or at the interface, in none of 20 random cases, and on the faces in 4 of 20. None of those tests had a compound wire or SiO2. An added guest in a conducting compound has many forms. ", "lab_check": "Too few measurements could be compared to pass or fail our segregation energies at interfaces. Against the only one, a loosely measured enthalpy at Al's interface with Al₂O₃, r²SCAN bound the guest too weakly, by 57% of the measured size.", "clean_interface": {"method": "r²SCAN", "surface_cells_of_wire_and_partner": [1, 4], "angle_between_their_shortest_lattice_vectors_deg": 0.0, "wire_strain_percent": 0, "partner_principal_strains_percent": [-3.4, -3.4], "wire_thickness_A": 14.3, "partner_thickness_A": 9.7, "wire_atoms_in_a_full_layer": 12, "wire_atoms_added_at_the_interface": 0, "wires_outer_layers": [{"atoms": 12, "spacing_from_the_partners_first_layer_A": 2.33}], "pairs_across_the_interface": {"Al-N": {"shortest_A": 3.82}, "Al-Ti": {"shortest_A": 2.82, "within_3.37_A": {"pairs_per_nm2": 31.1, "mean_A": 2.82}}, "Sc-N": {"shortest_A": 4.02}, "Sc-Ti": {"shortest_A": 3.0, "within_3.96_A": {"pairs_per_nm2": 10.4, "mean_A": 3.0}}}, "work_of_separation_J_m2": 3.97, "work_of_parting_one_layer_within_the_wire_J_m2": 2.72, "found_by": "learned potentials' searches over translations and the number of the wire's formula units, with the lowest forms relaxed in r²SCAN. The orientation and termination were chosen, and the interface was kept sharp."}, "in_the_perfect_crystal": [{"form": "interstitial", "r²SCAN": {"nearest_site_of_the_clean_cell_A": 2.04, "guest_to_neighbours_A": {"Al": [2.03, 2.03, 2.03, 2.03], "Sc": [2.17, 2.17]}, "guest_Voronoi_volume_A3": 8.9, "largest_move_of_the_host_A": 0.13, "guest_Bader_charge_e": -3.26}}], "at_the_interface": [{"form": "interstitial, 0.2 Å from the plane", "such_places_per_nm2": 10.37, "r²SCAN": {"nearest_site_of_the_clean_cell_A": 1.94, "guest_to_neighbours_A": {"Al": [1.99, 1.99], "Ti": [2.1, 2.12, 2.12], "Sc": [2.13], "N": [2.62]}, "guest_Voronoi_volume_A3": 8.9, "largest_move_of_the_host_A": 0.11, "segregation_energy_eV": -0.68}}, {"form": "interstitial, 2.5 Å from the plane", "such_places_per_nm2": 10.37, "r²SCAN": {"nearest_site_of_the_clean_cell_A": 1.98, "guest_to_neighbours_A": {"Al": [2.01, 2.01, 2.09, 2.09], "Sc": [2.13, 2.14]}, "guest_Voronoi_volume_A3": 9.0, "largest_move_of_the_host_A": 0.15, "guest_Bader_charge_e": -3.14, "segregation_energy_eV": 0.06}}, {"form": "interstitial, 0.2 Å from the plane", "such_places_per_nm2": 3.46, "r²SCAN": {"nearest_site_of_the_clean_cell_A": 1.84, "guest_to_neighbours_A": {"Al": [1.99, 1.99, 1.99], "Ti": [2.14, 2.14, 2.14], "N": [2.66]}, "guest_Voronoi_volume_A3": 8.8, "largest_move_of_the_host_A": 0.15, "segregation_energy_eV": 0.09}}, {"form": "interstitial, 1.2 Å from the plane", "such_places_per_nm2": 3.46, "r²SCAN": {"nearest_site_of_the_clean_cell_A": 1.72, "guest_to_neighbours_A": {"Al": [1.95, 1.95, 1.95], "Ti": [2.15], "Sc": [2.16]}, "guest_Voronoi_volume_A3": 10.4, "largest_move_of_the_host_A": 0.23, "guest_Bader_charge_e": -2.74, "segregation_energy_eV": 0.66}}], "lowest_form": {"segregation_energy_eV": {"r²SCAN": -0.68, "PBEsol": -0.71, "RPBE": -0.62}, "agreement": "The methods agree on the sign. In r²SCAN, PBEsol and RPBE the interface binds the guest. They span 0.09 eV, or 13% of the largest."}, "cohesion": {"method": "The cell is parted between its two materials by 13 Å of vacuum, with a dipole correction, and relaxed. The change in the work of separation is the guest's energy on the faces less that in its lowest form at the interface (Rice and Wang's measure), so a positive one strengthens it and a negative one embrittles it. This is ideal brittle parting, with no plasticity, and it matters only as far as the guest gathers there. r²SCAN relaxed 4 of the potential's forms on the faces. The two materials stay joined at the cell's second interface.", "lab_check": "This sort missed its lab check, of the sign of a guest's effect on adhesion. With the guest in the lowest form that counted on either face, r²SCAN (in some cases r²SCAN+rVV10) had the right sign in 12 of 13 cases where it lowers a measured adhesion, and in 6 of 11 where it raises one (3 of 11 before we found values on oxides' faces unsound, and stopped counting them). With the guest kept on the wire's face those were 9 of 13 and 9 of 11. Most of the measurements are loose, and a bare face can be far more reactive than a real one.", "doubts": ["Some of these results are doubtful; see the notes after them."], "with_the_guest_on_the_face_of_the_wire": {"form": "added, 1.2 Å beneath the outermost plane of the face of Al3Sc", "r²SCAN": {"guest_to_neighbours_A": {"Al": [2.05, 2.05, 2.06, 2.07], "Sc": [2.13, 2.21]}, "guest_Voronoi_volume_A3": 9.2, "largest_move_of_the_host_A": 0.17, "guest_Bader_charge_e": -3.22, "change_in_work_function_eV": -0.08, "segregation_energy_eV": -0.65}, "change_in_work_of_separation_eV_per_guest": {"r²SCAN": 0.02, "PBEsol": 0.09, "RPBE": 0.06}, "at_this_coverage": {"r²SCAN": {"J_m2": 0.0, "percent_of_the_clean_work": 0.1}}, "agreement": "In PBEsol and RPBE it raises the work of this parting, which isn't the easiest. In r²SCAN the value is within 0.05 eV of zero. They span 0.07 eV, or 78% of the largest."}, "with_the_guest_on_the_face_of_the_other_material": {"form": "added, 1.2 Å beyond the outermost plane of the face of TiN", "r²SCAN": {"guest_to_neighbours_A": {"Ti": [1.98, 1.98, 1.98]}, "largest_move_of_the_host_A": 0.1, "guest_Bader_charge_e": -1.57, "change_in_work_function_eV": 0.18, "segregation_energy_eV": -0.88}, "change_in_work_of_separation_eV_per_guest": {"r²SCAN": -0.2, "PBEsol": -0.12, "RPBE": -0.33}, "at_this_coverage": {"r²SCAN": {"J_m2": -0.04, "percent_of_the_clean_work": -0.9}}, "agreement": "The methods agree on the sign. In r²SCAN, PBEsol and RPBE it lowers the work of separation of the interface. They span 0.21 eV, or 64% of the largest."}, "notes_on_the_results": {"doubts": ["In r²SCAN, PBEsol and RPBE, on the faces, the cell without the guest is magnetic, and the guest can change its moments.", "The clean Al3Sc parts more easily within itself, so this isn't where the joint would break, and its own atoms may also gain by staying on the other face."]}}, "structure": {"about": "The lowest form at the interface, relaxed in r²SCAN, in Å, from the guest outwards. The interface is normal to z.", "cell": [[8.669, 5.005, 0.0], [-8.669, 5.005, 0.0], [0.0, 0.0, 23.978]], "atoms": "C 0.00 0.00 0.00; Al 1.49 -0.82 -1.03; Al -1.49 -0.82 -1.03; Ti 0.00 -1.63 1.33; Ti -1.42 0.83 1.34; Ti 1.42 0.83 1.34; Sc 0.00 1.72 -1.25; N 0.00 0.01 2.62; Al 0.00 -3.35 -0.98; Al 2.92 1.67 -0.99; Al -2.92 1.67 -0.99; Ti -2.90 -1.64 1.35; Ti 2.90 -1.65 1.35; Ti 0.00 3.38 1.35; N -1.45 -2.48 2.52; N 1.45 -2.48 2.52; N -2.89 0.01 2.52; N 2.89 0.01 2.52; N -1.44 2.53 2.51; N 1.44 2.53 2.51; Sc 0.00 -1.66 -3.47; Al -1.48 0.84 -3.46; Al 1.47 0.84 -3.47; Ti -1.46 -0.82 3.77; Ti 1.46 -0.82 3.76; Ti 0.00 1.70 3.76; Al -4.29 -0.78 -0.96; Al 4.29 -0.78 -0.96; Sc 2.88 -3.30 -1.18; Sc -2.88 -3.30 -1.18; Ti -1.44 -4.14 1.34; Ti 1.44 -4.14 1.34; Ti -4.31 0.85 1.33; Ti 4.31 0.85 1.33; Al 2.89 -1.64 -3.48; Al -2.89 -1.64 -3.48; Al 0.00 3.40 -3.48; Ti 0.00 -3.32 3.74; Ti -2.88 1.68 3.73; Ti 2.89 1.68 3.73; N 0.00 -1.65 5.02; N -1.45 0.86 5.02; N 1.45 0.86 5.02; N 0.00 -4.98 2.50; N -4.35 -2.48 2.49; Al 4.32 0.85 -3.45; N 4.35 -2.48 2.49; Al 1.43 -4.16 -3.45; Al -1.43 -4.16 -3.45; Al -4.32 0.85 -3.45; Ti -2.90 -3.32 3.73; Ti 2.90 -3.32 3.73; Ti -4.34 -0.82 3.74; Ti 4.34 -0.82 3.74; Al 0.00 0.02 -5.83; N -2.89 -1.65 5.02; N 2.90 -1.65 5.02; N 0.00 3.36 5.02; Ti -5.79 -1.65 1.27; Ti 5.79 -1.65 1.27; N -5.77 0.01 2.49; N 5.78 0.01 2.49; Ti 0.00 0.02 6.30; Sc -2.89 0.02 -5.81; Sc 2.89 0.02 -5.81; Al 1.44 -2.48 -5.83; Al -1.44 -2.48 -5.83; Al -1.45 2.53 -5.82; Al 1.45 2.53 -5.82; N -1.44 -4.15 5.02; N 1.45 -4.15 5.02; N -4.33 0.85 5.01; N 4.33 0.85 5.01; Sc 5.77 -1.64 -3.43; Sc -5.77 -1.64 -3.43; Ti 1.45 -2.49 6.29; Ti -1.45 -2.49 6.30; Ti -2.89 0.02 6.30; Ti 2.89 0.02 6.30; Ti -1.44 2.52 6.29; Ti 1.45 2.52 6.29; Al 7.27 -0.77 -0.97; Al -7.27 -0.77 -0.97; Sc 0.00 -4.98 -5.81; Al -4.34 -2.48 -5.82; Al 4.34 -2.48 -5.82; N -1.44 -0.82 7.52; N 1.44 -0.82 7.52; N 0.00 1.69 7.52; N -5.78 -1.65 5.01; N 5.78 -1.65 5.01; Ti -4.33 -2.48 6.29; Ti 4.33 -2.48 6.29; Ti 0.00 -4.99 6.29; Ti -7.22 -0.80 3.73; Ti 7.23 -0.80 3.73; Al -5.78 0.02 -5.82; Al 5.78 0.02 -5.82; N 0.00 -3.31 7.52; N -2.89 1.70 7.52; N 2.89 1.70 7.52; Al 1.44 -0.82 -8.17; Al -1.44 -0.82 -8.17; Sc 0.00 1.69 -8.19; Ti -5.78 0.02 6.29; Ti 5.78 0.02 6.29; N -2.89 -3.32 7.52; N 2.89 -3.32 7.52; N -4.34 -0.82 7.52; N 4.34 -0.82 7.52; Al 0.00 -3.31 -8.18; Al -2.89 1.69 -8.18; Al 2.89 1.69 -8.18; Ti -1.44 0.86 8.69; Ti 1.44 0.86 8.69; Ti 0.00 -1.65 8.75; Al -4.34 -0.82 -8.17; Al 4.34 -0.82 -8.17; Sc -2.89 -3.32 -8.19; Sc 2.89 -3.32 -8.19; Ti -2.89 -1.66 8.69; Ti 2.89 -1.66 8.69; Ti 0.00 3.35 8.69; Ti -1.45 -4.15 8.69; Ti 1.45 -4.15 8.69; Ti -4.34 0.86 8.69; Ti 4.34 0.86 8.69; N -7.22 -0.82 7.52; N 7.22 -0.82 7.52; Ti -5.78 -1.65 8.75; Ti 5.78 -1.65 8.75; Al 1.43 0.87 -10.54; Al -1.42 0.87 -10.54; Sc 0.00 -1.65 -10.56; Al -7.22 -0.81 -8.17; Al 7.22 -0.81 -8.17; Al 0.00 0.07 10.98; Al 0.00 3.33 -10.54; Al -2.89 -1.67 -10.54; Al 2.89 -1.67 -10.54; Al -1.40 2.49 10.98; Al 1.40 2.49 10.98; Al -1.49 -2.51 10.98; Al 1.49 -2.51 10.98; Al -1.46 -4.14 -10.54; Al 1.47 -4.14 -10.54; Al -4.35 0.87 -10.54; Al 4.36 0.87 -10.54; Sc -2.89 0.02 11.17; Sc 2.89 0.02 11.17; Al -4.29 -2.51 10.98; Al 4.29 -2.51 10.98; Sc -5.78 -1.65 -10.55; Sc 5.78 -1.65 -10.55; Sc 0.00 -4.99 11.17; Al -5.78 0.07 10.98; Al 5.78 0.07 10.98"}, "run_times": ["relaxations with the learned potential PET-MAD, which propose the guest's sites, 4 runs (108 to 156 atoms): 165 to 285 s each on 16 vCPUs (AMD EPYC).", "r²SCAN relaxation, 9 runs (108 to 157 atoms): 79 to 694 s each on 8 vCPUs (AMD EPYC).", "r²SCAN single point, with a search for lower electronic states, in the DFT code, 2 runs (108 to 109 atoms): 355 to 360 s each on 8 vCPUs (AMD EPYC).", "PBEsol stresses of the perfect crystal, for its lattice, in the DFT code (4 atoms): 5 s on 16 vCPUs (AMD EPYC).", "PBEsol single point, with a search for lower electronic states, in the DFT code, 2 runs (108 to 109 atoms): 137 to 146 s each on 8 vCPUs (AMD EPYC).", "RPBE stresses of the perfect crystal, for its lattice, in the DFT code (4 atoms): 5 s on 16 vCPUs (AMD EPYC).", "RPBE single point, with a search for lower electronic states, in the DFT code, 2 runs (108 to 109 atoms): 147 to 166 s each on 8 vCPUs (AMD EPYC).", "r²SCAN single point, with a search for lower electronic states, in the DFT code, 4 runs (156 to 157 atoms): 36 to 175 s each on one H200.", "r²SCAN single point, with a search for lower electronic states, in the DFT code, 4 runs (157 atoms): 617 to 808 s each on 16 vCPUs (AMD EPYC).", "PBEsol single point, with a search for lower electronic states, in the DFT code (157 atoms): 408 s on 16 vCPUs (AMD EPYC).", "PBEsol single point, with a search for lower electronic states, in the DFT code, 4 runs (156 to 157 atoms): 19 to 62 s each on one H200.", "RPBE single point, with a search for lower electronic states, in the DFT code (157 atoms): 311 s on 16 vCPUs (Intel Xeon).", "RPBE single point, with a search for lower electronic states, in the DFT code, 4 runs (156 to 157 atoms): 28 to 65 s each on one H200.", "r²SCAN relaxation, 5 runs (156 to 157 atoms): 20 to 30 s each on one H200.", "r²SCAN relaxation (157 atoms): 21 s on one H100.", "r²SCAN single point, with a search for lower electronic states, in the DFT code (157 atoms): 1,202 s on 32 vCPUs (AMD EPYC).", "PBEsol single point, with a search for lower electronic states, in the DFT code (157 atoms): 54 s on one H100.", "RPBE single point, with a search for lower electronic states, in the DFT code (157 atoms): 810 s on 32 vCPUs (Intel Xeon)."]}